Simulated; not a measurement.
{"formula": "LiCa2C3H", "space_group": "P4/mbm", "property": "Seebeck coefficient against doping and temperature", "of": {"carriers": "holes"}, "method": {"name": "Boltzmann equation at a constant relaxation time, on HSE06's bands with spin–orbit coupling, as our own script fitted them to its levels and r²SCAN's", "program": "The DFT code and BoltzTraP2 26.3.1", "known_error": "In our only tests with gaps over 1 eV in r²SCAN, on three oxides and TiCoSb, whose gaps reach 2.2 eV, it fell short of all 14 measured coefficients, typically by a third."}, "notes": ["BoltzTraP2 interpolated the bands from 163 k-points that symmetry leaves distinct, and misses further points near the edges by about 1 meV.", "Each mass is that of one parabolic band with as many holes and the same conductivity or Seebeck coefficient.", "The values without an axis are for grains of all orientations side by side.", "While one sign of carrier conducts, the coefficient depends on how the relaxation time changes with energy, and not on its length. The second set of values has scattering in proportion to the density of states, which in doped crystals missed measurements by more, nearly always falling short, and sometimes had the wrong sign.", "Doping only moves the Fermi level in the static crystal's bands, which is crude at 10²¹ per cm³. Phonon drag and polarons are left out, and whether the crystal can be so doped or so heated isn't calculated.", "The remaining notes are on the crystal's structure and ground state.", "The gap in r²SCAN is typically 20 to 30% too narrow, by our tests."], "caution": "Some of these results are doubtful; see the notes after them.", "values": {"net_doping_per_cm3": [1e+18, 1e+19, 1e+20, 1e+21], "seebeck_coefficient_microvolt_per_K": {"300 K": [387, 198, 63, null], "600 K": [481, 286, 120, null], "900 K": [544, 348, 172, 94]}, "seebeck_coefficient_with_scattering_by_density_of_states_microvolt_per_K": {"300 K": [335, 152, 33, null], "600 K": [424, 231, 70, null], "900 K": [477, 281, 103, -17]}, "seebeck_coefficient_by_axis_microvolt_per_K": {"a": {"300 K": [387, 199, 63, null], "600 K": [481, 287, 120, null], "900 K": [543, 346, 169, 73]}, "c": {"300 K": [385, 196, 60, null], "600 K": [477, 283, 119, null], "900 K": [562, 367, 207, 200]}}, "conductivity_over_relaxation_time_1e18_per_ohm_m_s": {"300 K": [0.079, 0.78, 7.0, null], "600 K": [0.073, 0.73, 6.7, null], "900 K": [0.067, 0.66, 6.1, 38]}, "conductivity_over_relaxation_time_by_axis_1e18_per_ohm_m_s": {"a": {"300 K": [0.11, 1.1, 9.6, null], "600 K": [0.1, 1.0, 9.2, null], "900 K": [0.092, 0.91, 8.4, 47]}, "c": {"300 K": [0.02, 0.2, 1.7, null], "600 K": [0.019, 0.18, 1.6, null], "900 K": [0.017, 0.17, 1.6, 18]}}, "fermi_level_below_the_valence_band_top_eV": {"300 K": [-0.05, 0.02, 0.16, null], "600 K": [-0.16, -0.03, 0.15, null], "900 K": [-0.29, -0.11, 0.11, 0.46]}, "conductivity_mass_in_electron_masses": {"300 K": [0.36, 0.36, 0.41, null], "600 K": [0.38, 0.39, 0.42, null], "900 K": [0.42, 0.42, 0.46, 0.75]}, "seebeck_mass_in_electron_masses": {"300 K": [0.44, 0.44, 0.46, null], "600 K": [0.45, 0.46, 0.48, null], "900 K": [0.49, 0.5, 0.54, 1.1]}, "highest_power_factor_over_relaxation_time_1e10_W_per_m_K2_s": {"300 K": 3.4, "600 K": 15, "900 K": 33}, "doping_at_that_power_factor_per_cm3": {"300 K": 3e+19, "600 K": 1e+21, "900 K": 1e+21}, "seebeck_coefficient_at_that_power_factor_microvolt_per_K": {"300 K": 131, "600 K": 61, "900 K": 94}, "with_a_coefficient_of_at_least_100_microvolt_per_K": {"highest_power_factor_over_relaxation_time_1e10_W_per_m_K2_s": {"600 K": 9.6, "900 K": 27}, "doping_at_that_power_factor_per_cm3": {"600 K": 9e+19, "900 K": 6e+20}, "seebeck_coefficient_at_that_power_factor_microvolt_per_K": {"600 K": 126, "900 K": 100}}, "gap_of_these_bands_eV": 1.99}, "structure": {"cell": {"a": 6.792, "c": 3.75}, "sites": [["Li", "2a", 0, 0, 0], ["Ca", "4h", 0.1815, 0.6815, 0.5], ["C", "2d", 0, 0.5, 0], ["C", "4g", 0.3624, 0.8624, 0], ["H", "2b", 0, 0, 0.5]], "relaxed_in": "r²SCAN", "starting_structure": "a measured one from the Crystallography Open Database"}, "ground_state": {"method": "r²SCAN", "program": "dft", "energy_above_hull_meV_per_atom": 0, "magnetic_order": "none"}, "notes_on_the_results": {"notes": ["The bands are r²SCAN's, corrected by a fit to HSE06's own levels at 40 k-points. Near the edges the fit misses a point that is left out of it by about 2 meV, on average.", "The bands have a gap of 1.99 eV, against a gap of 1.56 eV in r²SCAN with spin–orbit coupling.", "Within 0.3 eV of their top, the valence bands have maxima at Z (one valley). Valleys with a barrier of under 15 meV between them count as one.", "A null Seebeck coefficient at one doping is where the Fermi level would lie over 0.5 eV beyond the gap, which wasn't calculated.", "The highest power factor is sought among the dopings of 10¹⁷ to 10²¹ per cm³ that give the coefficient the carriers' own sign, and leave the Fermi level within 0.5 eV of the gap. At 600 and 900 K it is still rising at one of those limits. At 600 and 900 K its coefficient is under 100 μV/K in size, so the carriers' own conduction of heat would leave a poor thermoelectric."]}, "run_times": {"this_property": ["r²SCAN+SOC single point with band energies, 5 runs (14 atoms, 48 k-points): from 7 s (bands at 9 k-points) to 17 s (bands at 84 k-points) on 16 vCPUs (AMD EPYC), summing to 58 s.", "r²SCAN+SOC single point with band energies (14 atoms, 48 k-points, bands at 3 k-points): 12 s on 4 vCPUs (AMD EPYC).", "Gaussian-process model of a hybrid's correction to the bands, 3 runs: 1 s each on 4 vCPUs (Intel Xeon), summing to 3 s.", "HSE06+SOC single point with band energies, 2 runs (14 atoms, 45 k-points, light settings): 48 s (bands at 13 k-points) and 54 s (bands at 18 k-points) on 16 vCPUs (AMD EPYC).", "BoltzTraP2, band interpolation and Boltzmann transport (14 atoms, 8 bands, 163 irreducible k-points): 4 s on 4 vCPUs (Intel Xeon).", "BoltzTraP2, band interpolation and search for valleys (14 atoms, 8 bands, 163 irreducible k-points): 3 s on 4 vCPUs (Intel Xeon).", "Together these used 44 vCPU-minutes."]}}